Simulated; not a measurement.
{"formula": "Cs2CrO4", "space_group": "Pnma", "property": "relaxed structure and ground state", "method": {"name": "rVV10", "program": "VASP 6.6.1", "in_general": "The crystal is relaxed with density functional theory in VASP, a plane-wave PAW code, using rVV10, a nonlocal van der Waals functional, with spin. DFT starts from a learned potential's guess (PET-MAD or PET-OMat) where that lies near the starting structure, and from the starting structure too where the guess goes far. A few collinear magnetic orders are tried wherever a moment survives, and the relaxation keeps the starting symmetry unless such an order lowers it. All this is at 0 K, for perfectly ordered crystals, without zero-point energy, spin–orbit coupling or a Hubbard U. VASP gives the energies, forces and stresses, and our own optimiser moves the atoms and the cell, with the stress corrected for the finite cutoff."}, "values": {"volume_Å3_per_atom": 21.01, "density_g_per_cm3": 4.31, "formation_energy_eV_per_atom": -2.229, "band_gap_eV": 2.98, "least_direct_gap_eV": 3.0, "magnetic_order": "none"}, "structure": {"cell": {"a": 8.39, "b": 6.281, "c": 11.163}, "sites": [["Cs", "4c", 0.0167, 0.25, 0.196], ["Cs", "4c", 0.3306, 0.25, 0.9093], ["Cr", "4c", 0.2641, 0.25, 0.5798], ["O", "4c", 0.207, 0.25, 0.4363], ["O", "4c", 0.4622, 0.25, 0.5886], ["O", "8d", 0.192, 0.0324, 0.6463]], "relaxed_in": "rVV10", "starting_structure": "a measured one from the Crystallography Open Database", "before_relaxation": {"space_group": "Pnma", "cell": {"a": 8.363, "b": 6.226, "c": 11.135}, "sites": [["Cs", "4c", 0.019, 0.25, 0.2], ["Cs", "4c", 0.322, 0.25, 0.917], ["Cr", "4c", 0.242, 0.25, 0.583], ["O", "4c", 0.178, 0.25, 0.447], ["O", "4c", 0.433, 0.25, 0.583], ["O", "8d", 0.178, 0.039, 0.65]]}}, "measured": ["Measured at an unlisted temperature: a = 8.363 Å, b = 6.226 Å and c = 11.135 Å (Miller, Zeitschrift für Kristallographie, 1938; COD 1010443). Cells that old were often given in kX units, and so may be 0.2% too short. The relaxed volume is 1.5% larger. In the measured cell, the relaxed fractional coordinates put every atom within 0.27 Å of its measured place. One Cr atom's 4 nearest O in the measured crystal lie at a mean of 1.60 Å, and in the relaxed one the same atoms lie at a mean of 1.67 Å. Either the calculation or the measurement may be at fault, since published coordinates are often much less sure than the cell."], "notes_on_the_results": {"notes": ["Relaxed Cs₂CrO₄: space group Pnma, 28 atoms in the primitive cell, 21.01 Å³ per atom, 4.31 g/cm³", "Neighbours: Cs1 has 9 O at 2.99 to 3.37 Å. Cs2 has 11 O at 3.09 to 3.75 Å and 4 Cr (1 at 3.64, 1 at 3.72 and 2 at 3.76 Å) [2 more O at 4.46 Å]. Cr has 4 O at 1.67 Å [CrO₄ tetrahedron]. O1 has 1 Cr at 1.67 Å and 5 Cs (4 at 2.99 to 3.17 and 1 at 3.60 Å). O2 has 1 Cr at 1.67 Å and 5 Cs at 3.09 to 3.75 Å. O3 has 1 Cr at 1.67 Å and 5 Cs at 3.05 to 3.44 Å.", "DFT ends in this structure both from the starting structure and from a learned potential's guess.", "Formation energy: −2.229 eV per atom, from bcc Cs (space group Im-3m), antiferromagnetic bcc Cr (space group Im-3m) and O₂ molecules.", "Magnetism: no moments survive from a start with parallel spins.", "Band gap (rVV10): 2.98 eV, indirect, from a point near k = (0, 0.3, 0) to Γ. The least direct gap is 3.00 eV, at Γ. Here k is in the reciprocal axes of the conventional cell."]}, "run_times": {"this_calculation": ["The learned potential PET-OMat, first guess at the structure, which DFT may not use (28 atoms): 9 s on 4 vCPUs (AMD EPYC).", "VASP, rVV10 single point, 3 runs (28 atoms): from 2.9 min (36 k-points) to 4.5 min (12 k-points, spin-polarised, light settings) on 32 vCPUs, summing to 11 min.", "The learned potential PET-OMat, finite-difference Hessian to precondition DFT's relaxation, 2 runs (28 atoms): 11 to 13 s each on 4 vCPUs (AMD EPYC).", "VASP, rVV10 relaxation, 2 runs (28 atoms): 8.8 min (8 k-points, 6 steps) and 9.3 min (12 k-points, 5 steps) on 32 vCPUs.", "VASP, rVV10 single point with band energies (28 atoms, 16 k-points, bands at 84 k-points): 11 min on 32 vCPUs (AMD EPYC).", "Together these used 21 vCPU-hours."]}}